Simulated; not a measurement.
{"fragment": "Cu(hfac)", "formula": "CuC5HO2F6", "abbreviations": {"hfac": "hexafluoroacetylacetonate, C5HO2F6"}, "face": "θ-CuAl₂(001)", "about": "Part of a network of reactions for the thermal atomic layer deposition of CuAl2 on itself. The slab was cut from the crystal at rev-vdW-DF2's lattice (a = 6.044, c = 4.870 Å), and is 7.1 Å thick, with its lowest 55% of atoms held and Al outermost. In rev-vdW-DF2 it had the lowest surface energy of 29 endings of 9 low-index faces that aren't polar, each in its smallest cell, at chemical potentials midway between those of the film's equilibria with its two neighbouring solids. In rev-vdW-DF2's tests of this slab with Cl, CO and an adatom, a finer k-mesh than the energies' moved an energy of adsorption by up to 0.07 eV (5.8%), a wider cell (where the site was the same) by 0.02 eV (1.8%), and more held layers by 0.10 eV (8.0%), where the percentages are of those energies' mean size. The film is taken to be this form of the crystal, though it may grow in another, or be amorphous.", "method": "Plane-wave PAW DFT. rev-vdW-DF2 made the structures and vibrations, from starts that learned potentials proposed, and r²SCAN+rVV10, optB88-vdW and RPBE are single points on those structures. optB88-vdW is close kin to rev-vdW-DF2, so their agreement shows little, and RPBE has no dispersion, so it binds large fragments too weakly. A star marks what is adsorbed. Each fragment is alone in its cell on a clean face, where a film that grows is crowded and rough. Energies are electronic, with no zero-point energy unless they say so. The slab is Al80Cu30, with its lowest 60 atoms held, in a cell of 1.83 nm² by 25 Å, with a dipole correction. Its k-mesh is 2×2 shifted for structures and 3×3 for energies, which are extrapolated from a Gaussian smearing of 0.2 eV. Each energy had a search for lower electronic states. rev-vdW-DF2's also tested for a magnet, and the other methods have spin only where it found one. Free molecules and solids were relaxed in rev-vdW-DF2 too, in cells and meshes of their own, and each method has one cutoff for them and the slab. Atoms count as bonded within 1.22 times the sum of their covalent radii plus 0.1 Å, and hollows of different stacking aren't told apart. Wavenumbers are with the slab held still, so by the reduced mass the stretch of a bond to one of its atoms is too low, by up to about half where that atom is much the lighter.", "search": "The learned potential PET-MAD relaxed 112 starts, which were made by docking it at random sites. It then tried 96 changes to the lowest. Another learned potential relaxed 144 more starts. DFT relaxed 5 of the proposed structures. Its state came from none of those searches' starts, but from a second search or a saddle's descent.", "known_errors": ["Against 9 binding energies of H, O and small molecules on Ru, Rh and Ir, derived from measurements, the mean absolute error was 0.33 eV (29% of the mean size) in rev-vdW-DF2, 0.49 (43%) in r²SCAN+rVV10, 0.33 (29%) in optB88-vdW and 0.29 (25%) in RPBE. In rev-vdW-DF2, all of them were too strong. RPBE's error is mostly that of NH₃ and two alkanes, which it binds too weakly or not at all. In rev-vdW-DF2, 7 differences between them of over 0.2 eV (0.61 on average) were 25% off, and 100% had the right sign. So rev-vdW-DF2 missed our pass mark (0.2 eV and 25%, with differences under 50% off and 85% right in sign). Trends between faces are barely tested. No measured case had a halogen, a precursor or a large ligand, or was on Mo or a compound.", "In all 26 whole reactions that were checked against tabulated enthalpies (of metal halides, carbonyls and RuO₄), all four methods put the way from the gaseous precursor to the film too far uphill, by a mean 1.6 to 1.9 eV a molecule (47% to 57% of the mean size). Their spread doesn't show this error, and how it's shared among the steps is unknown.", "A random 75 early fragments were searched again, about three times as hard and from another seed. In rev-vdW-DF2 that found a state over 0.1 eV lower (3% of a mean formation energy) in 6 of them, by at most 0.8 eV. The larger ones among them had had about 50 to 65 starts on PET-MAD, where later ones have 112."], "first_starts_that_became_something_else_on_PET-MAD": {"Cu(CF2C(O)CHC(CF3)O)* + F*": 16, "Cu* + hfac*": 10, "Cu(CF3C(O)CHC(CF)O)* + 2 F*": 4, "Cu(CF2C(O)CHC(CF2)O)* + 2 F*": 3, "others": 4}, "formation_energy_eV": {"reaction": "Cu(solid) + 2 H2O(g) + 5 CH4(g) + 6 HF(g) → Cu(hfac)* + 14.5 H2(g)", "rev-vdW-DF2": 6.91, "r²SCAN+rVV10": 7.5, "optB88-vdW": 6.4, "RPBE": 9.9, "range": "3.50 eV, 46% of their mean size (1.10 eV without RPBE)", "signs": "agree"}, "in_rev-vdW-DF2": {"bonded": "Cu to 3 Al and 1 Cu; O to 1 Al; C to 1 Al; O to 2 Al", "bonds_to_the_slab_Å": {"Cu1–Al(s)": [2.3, 2.4, 2.49], "Cu1–Cu(s)": [2.79], "O2–Al(s)": [1.84], "C6–Al(s)": [2.09], "O7–Al(s)": [1.87, 1.92]}, "own_bonds_Å": {"Cu1–C3": 2.33, "O2–C3": 1.33, "Cu1–C4": 2.07, "C3–C4": 1.41, "C4–C6": 1.51, "C6–O7": 1.5, "C6–C8": 1.52, "C8–F9": 1.36, "C8–F10": 1.37, "C8–F11": 1.35, "C3–C12": 1.53, "C12–F13": 1.36, "C12–F14": 1.36, "C12–F15": 1.35}, "bader_charge_e": -3.53, "bader_charges_e": {"Cu1": -0.84, "O2": -1.35, "C3": 0.62, "C4": -0.13, "C6": -0.11, "O7": -1.42, "C8": 1.69, "F9": -0.62, "F10": -0.66, "F11": -0.63, "C12": 1.74, "F13": -0.64, "F14": -0.61, "F15": -0.64}, "work_function_eV": {"clean": 4.06, "with_it": 4.53}, "d_band_centre_of_the_bonded_atoms_when_clean_eV": -3.83, "largest_move_of_a_slab_atom_Å": 0.52, "poses_and_their_eV_above_it_on_the_structures_mesh": [["Cu to 3 Al and 1 Cu; O to 1 Al; C to 1 Al; O to 2 Al", 0.0], ["Cu to 4 Al and 1 Cu; O to 2 Al (×2); C to 1 Al (×2); C to 2 Al", 0.2], ["Cu to 4 Al and 1 Cu; O to 2 Al; C to 1 Al; O to 1 Al", 0.36], ["Cu to 5 Al and 2 Cu; O to 1 Al (×2); C to 1 Al; F to 1 Al", 0.56], ["Cu to 4 Al and 1 Cu; O to 1 Al (×2); C to 1 Al (×2)", 0.65]], "structure_Å": "Cu1 0.00 0.00 1.31; O2 -1.73 -2.53 1.97; C3 -1.18 -1.51 2.62; C4 -1.65 -0.18 2.55; H5 -1.32 0.48 3.36; C6 -2.97 0.14 1.90; O7 -2.87 1.48 1.22; C8 -3.99 0.32 3.02; F9 -3.60 1.19 3.99; F10 -5.19 0.80 2.56; F11 -4.24 -0.87 3.61; C12 -0.25 -1.93 3.76; F13 0.63 -2.88 3.38; F14 -0.99 -2.46 4.77; F15 0.45 -0.89 4.27; Cu(s) -1.20 -1.09 -0.97; Al(s) 1.18 -1.56 0.10; Al(s) -1.47 1.30 -0.08; Al(s) 1.75 1.21 0.02; Al(s) -1.24 -3.24 0.34; Al(s) -3.49 -1.12 0.31; Al(s) -4.27 2.07 0.13"}, "run_times": ["a search for a fragment's poses with the learned potential PET-MAD (125 atoms): 1,540 s on 16 vCPUs (AMD EPYC).", "relaxations with a learned potential, and not DFT (125 atoms): 33 s on one shared H100.", "rev-vdW-DF2 relaxation of a slab, 6 runs (110 to 125 atoms): 31 to 405 s each on 16 vCPUs (AMD EPYC).", "rev-vdW-DF2 single point on a slab, with a search for lower electronic states, 3 runs (110 to 125 atoms): 31 to 351 s each on 16 vCPUs (AMD EPYC).", "r²SCAN+rVV10 single point on a slab, with a search for lower electronic states, 2 runs (110 to 125 atoms): 165 to 600 s each on 16 vCPUs (AMD EPYC, Intel Xeon).", "optB88-vdW single point on a slab, with a search for lower electronic states, 2 runs (110 to 125 atoms): 66 to 135 s each on 16 vCPUs (AMD EPYC).", "RPBE single point on a slab, with a search for lower electronic states, 2 runs (110 to 125 atoms): 41 to 87 s each on 16 vCPUs (AMD EPYC).", "rev-vdW-DF2 force constants of an adsorbate by finite differences in the DFT code, 3 runs (125 atoms): 890 to 1,163 s each on 16 vCPUs (AMD EPYC)."]}